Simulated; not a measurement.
{"formula": "MgAuGa", "space_group": "F-43m", "property": "Bader charges", "method": {"name": "r²SCAN, with Bader's analysis of the density", "program": "our DFT code", "known_error": "In our tests on over 100 crystals, our DFT code's and VASP's mean charges of an element differed by 0.01 e in the median, and by about 0.3 e at most, in perchlorates, where our DFT code's match a calculation with all the electrons."}, "notes": ["A Bader charge is not an oxidation state: in a salt it's usually smaller, and in an alloy it also counts how the atoms share the space.", "Our own script averages the atoms' charges, and gives any maximum of the density on a bond between two like atoms of a non-metal or metalloid to those atoms.", "Electrons between the atoms, as in an electride, count as an atom's unless the density has a maximum there.", "The values leave out spin–orbit coupling."], "values": {"mean_charges_e": {"Mg": 1.59, "Au": -1.81, "Ga": 0.21}, "mean_basin_volumes_Å3": {"Mg": 6.4, "Au": 33.0, "Ga": 20.1}}, "structure": {"cell": {"a": 6.196}, "sites": [["Mg", "4a", 0, 0, 0], ["Au", "4c", 0.25, 0.25, 0.25], ["Ga", "4b", 0.5, 0.5, 0.5]], "relaxed_in": "r²SCAN", "starting_structure": "a calculated one from the Alexandria database"}, "ground_state": {"method": "r²SCAN", "program": "our DFT code", "energy_above_hull_meV_per_atom": 21, "magnetic_order": "none"}, "notes_on_the_results": {"notes": ["The remaining notes are on the crystal's structure and ground state.", "The crystal lies 21 meV per atom above another structure of this formula, a measured one (COD 2019455) in space group P-62m."]}, "run_times": {"this_property": ["Our DFT code, r²SCAN single point with Bader charges (3 atoms, 15×15×15 k-mesh): 17 s on 4 vCPUs (Intel Xeon)."]}}